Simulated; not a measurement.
{"material": "amorphous C₆₅B₂₅N₁₀ at 2.802 g/cm³", "nominal_atomic_percent": {"B": 25.0, "C": 65.0, "N": 10.0}, "how_its_cells_were_made": "Learned potentials (NEPs) cooled 6 melts of about 101 atoms (starting temperature 4500 to 5100 K) at 10 to 39 K/ps, at the stated density. Of several coolings of each, the amorphous one of lowest energy was annealed by the learned potential PET-MAD. The amorphous ones were 3 from NEP89. VASP, in r²SCAN+rVV10 without spin, then relaxed each glass's atoms at 0 K. Springs hindered gas molecules from forming while it was hot. The density is an input. So fast a quench leaves far more dangling bonds than a real film has, and the composition may really crystallise or unmix.", "cell": "Number 1 of 3. One cell's values scatter about the glass's.", "atoms_in_the_cell": {"B": 24, "C": 63, "N": 10}, "structure": {"method": "A learned potential's quench, last relaxed in r²SCAN+rVV10 by our DFT code.", "cubic_cell_side_angstrom": 8.816, "positions_angstrom": {"B": [[8.6, 3.17, 5.78], [5.97, 5.03, 0.5], [7.04, 4.53, 6.01], [6.08, 2.49, 4.81], [4.55, 0.35, 1.08], [2.72, 7.38, 6.39], [2.68, 3.28, 5.49], [6.83, 3.33, 2.44], [4.29, 6.36, 1.87], [7.83, 1.69, 6.52], [8.32, 5.43, 0.15], [2.76, 0.97, 8.13], [0.2, 8.61, 1.95], [1.31, 6.03, 6.14], [1.01, 4.28, 1.61], [3.42, 5.74, 8.55], [8.53, 1.85, 3.94], [4.12, 6.31, 5.28], [1.09, 2.12, 6.53], [0.48, 2.85, 0.05], [2.81, 3.14, 8.17], [3.67, 8.59, 3.54], [8.34, 5.51, 2.72], [5.97, 5.5, 3.63]], "C": [[2.01, 1.97, 3.54], [6.29, 7.69, 2.39], [8.33, 0.23, 8.54], [1.33, 7.48, 7.13], [2.44, 4.38, 2.13], [3.24, 3.13, 1.93], [7.69, 5.82, 5.62], [4.88, 3.45, 6.69], [3.43, 0.19, 6.93], [8.21, 2.36, 2.52], [6.81, 0.2, 2.93], [0.15, 6.01, 5.11], [0.09, 4.33, 7.95], [1.06, 1.02, 4.14], [0.52, 6.23, 3.77], [2.7, 4.6, 7.7], [0.64, 2.77, 1.64], [5.72, 8.03, 7.8], [2.9, 0.61, 5.75], [5.58, 2.77, 7.65], [4.75, 8.23, 6.74], [4.15, 3.1, 3.21], [3.75, 2.68, 0.57], [8.77, 7.66, 3.46], [6.51, 7.41, 1.0], [1.31, 4.7, 7.02], [7.03, 2.61, 7.52], [6.59, 6.98, 7.54], [1.43, 0.79, 5.61], [5.23, 1.01, 4.79], [8.45, 0.43, 7.15], [5.19, 2.92, 0.17], [7.55, 8.24, 4.05], [7.01, 6.33, 0.02], [2.4, 7.73, 3.0], [7.8, 3.84, 7.05], [2.47, 6.85, 0.41], [2.92, 7.15, 1.68], [2.1, 6.36, 3.76], [1.12, 8.57, 3.2], [5.65, 3.96, 5.57], [5.47, 8.46, 5.33], [3.48, 3.65, 6.75], [3.2, 2.36, 4.25], [5.38, 6.86, 3.14], [1.32, 7.43, 8.59], [5.64, 2.6, 3.25], [6.86, 7.96, 5.24], [3.98, 4.47, 3.77], [5.6, 1.05, 3.28], [0.69, 8.62, 6.52], [7.09, 6.92, 6.21], [7.42, 2.46, 0.1], [0.42, 8.25, 0.46], [6.43, 3.43, 0.86], [2.87, 5.15, 3.2], [5.65, 8.33, 0.34], [3.73, 1.0, 4.66], [1.93, 2.42, 2.28], [4.89, 4.98, 4.73], [1.25, 3.65, 5.82], [7.6, 1.14, 0.56], [7.83, 0.89, 2.0]], "N": [[4.08, 6.87, 6.71], [7.07, 4.87, 3.03], [3.6, 1.2, 0.41], [2.53, 6.41, 5.17], [0.08, 5.34, 1.42], [1.64, 2.09, 7.96], [4.61, 5.53, 0.71], [4.5, 0.46, 2.51], [7.63, 2.15, 5.06], [4.65, 7.51, 4.3]]}}, "density": {"method": "It's an input.", "g_per_cm3": 2.8}, "pressure": {"method": "The static pressure at that density, in r²SCAN+rVV10 by our DFT code.", "known_error": "It was within 1.5 GPa of VASP's in 19 films. It depends on the quench, and isn't a prediction of a deposited film's stress.", "gpa": 5.5}, "thermal_conductivity": {"method": "Calculated by the harmonic theory of Allen and Feldman, in r²SCAN+rVV10 without spin, by our plane-wave PAW DFT code. That relaxed the cell's atoms again at its volume, to 0.003 eV/Å, and found its force constants by perturbation theory, at 500 eV and the k-point (¼, ¼, ¼). They were interpolated to 4×4×4 wavevectors. The long-ranged forces of the Born charges are left out in this cell, and the levels there are smeared by 0.05 eV. A mode's diffusivity sums its couplings to the others by the heat flux, and we gave that sum's delta function a Gaussian's standard deviation of 2.7 meV, which is four spacings of the lower half of the modes. The modes have Bose–Einstein statistics, and the structure is frozen at every temperature. Anharmonicity, the long free paths of sound waves, any electrons' heat and a film's interfaces are left out.", "known_error": "It failed its check, and can read far too low. For 17 films of silicon nitride, silicon and carbon at room temperature, it gave a median 0.7 of the measured value, and 0.4 to 1.0 for eight in ten. It told them apart no better than one constant does. Hydrogenated silicon came out at a third of the measured value, and a bulk diamond-like carbon at under a tenth. Three carbon films read 0.8 to 1.5 at room temperature, and 0.4 to 0.9 at 100 K.", "cautions": ["Some of these results are doubtful; see the notes after them."], "at_300_k_w_per_m_k": 1.86, "along_x_y_and_z_at_300_k_w_per_m_k": [2.06, 1.48, 2.05], "by_temperature_w_per_m_k": {"100 K": 0.426, "150 K": 0.818, "200 K": 1.21, "250 K": 1.57, "300 K": 1.86, "400 K": 2.3, "500 K": 2.58, "600 K": 2.77}, "notes_on_the_results": {"cautions": ["In this cell, halving or doubling the Gaussian changes the value at 100 K by 28%.", "Its response to a field was very uneven, or off by over 10% by the program's estimate, so it was run again without the field."]}}, "notes_on_the_results": {"remarks": ["3 of the 6 melts ended with crystallites or stacked layers, and are left out."]}, "run_times": ["r²SCAN+rVV10 relaxation, perturbation theory with a field and Allen–Feldman sums in our DFT code (97 atoms): 309 s on 16 vCPUs (AMD EPYC).", "r²SCAN+rVV10 relaxation, perturbation theory and Allen–Feldman sums in our DFT code (97 atoms): 242 s on 16 vCPUs (AMD EPYC)."]}